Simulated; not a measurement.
{"formula": "KMnNpCl6", "space_group": "P-31c", "property": "refractive index and optical absorption", "method": {"name": "r²SCAN+U+rVV10 by independent particles, moved to HSE06's gap, without excitons, local fields, phonons or spin–orbit coupling", "program": "dft", "known_error": "We have no test on magnets, and in our tests on 54 other crystals with direct gaps over 1.2 eV, it missed the refractive index measured below the gap by 3% on average."}, "notes": ["Spin–orbit coupling, which is left out, splits a partly filled f shell, and may change the gap and this spectrum markedly.", "The onsets share the error of HSE06's gap. We have no test on such magnets, and in our tests on four magnetic dioxides of actinides HSE06 missed the measured gap by 0.3 eV on average.", "Coordinates of k are in the reciprocal axes of the conventional cell.", "The remaining notes are on the crystal's structure and ground state.", "A partly filled 5f shell has several states in r²SCAN, and a calculation can end in one that is up to 0.1 eV per atom above the lowest, with another gap and another ranking of the magnetic orders.", "The ground state's moments on neptunium are the spins alone, without the orbital moments that spin–orbit coupling brings. The real moments on neptunium, and their order, may be quite different, or they may vanish.", "r²SCAN puts the filled 5f levels of neptunium too high and the empty ones too low, so the real gap may be much wider than r²SCAN's, as it was by 1.5 to 2 eV in our tests of three dioxides.", "With spin–orbit coupling a gap in r²SCAN+U+rVV10 is usually too narrow, so it needn't be nearer the real one than the gap without.", "r²SCAN+U+rVV10 can choose the wrong magnetic order, or give one to a crystal that really has none."], "caution": "Some of these results are doubtful; see the notes after them.", "values": {"refractive_index_at_long_wavelengths": 1.68, "electronic_permittivity": 2.81, "refractive_index_at_589_nm": 1.7, "refractive_index_at_589_nm_by_polarisation": {"across c": 1.71, "along c": 1.67}, "birefringence_at_long_wavelengths": 0.05, "birefringence_at_589_nm": 0.058, "abbe_number": 40, "onset_of_direct_absorption_at_1_per_μm_eV": 3.9, "onset_above_band_gap_eV": 0.14, "onset_of_direct_absorption_at_10_per_μm_eV": 4.84, "direct_absorption_at_589_nm_per_μm": 0, "efficiency_of_an_ideal_solar_cell_0.5_μm_thick_by_direct_absorption_percent": 0.1}, "structure": {"cell": {"a": 6.888, "c": 12.969}, "sites": [["K", "2b", 0, 0, 0], ["Mn", "2c", "1/3", "2/3", 0.25], ["Np", "2d", "2/3", "1/3", 0.25], ["Cl", "12i", 0.022, 0.3787, 0.1353]], "relaxed_in": "r²SCAN+U+rVV10 (U = 1.7 eV on Mn)", "starting_structure": "a calculated one from the Alexandria database"}, "ground_state": {"method": "r²SCAN+U+rVV10", "program": "dft", "energy_above_hull_meV_per_atom": 66, "magnetic_order": "antiferromagnetic", "kind_of_order_is_decided_in_this_method": false}, "notes_on_the_results": {"notes": ["Every transition is moved up by 1.87 eV, which makes the least direct gap 3.79 eV, as in HSE06. The band gap in HSE06 is 3.76 eV, and without phonons nothing is absorbed between the two.", "The transition across r²SCAN+U+rVV10's least direct gap, at a point near k = (0.22, 0.17, 0.17), is forbidden or nearly so: its Kane energy 2|p|²/m is under 0.01 eV. No transition at that point up to 3.0 eV higher has a mean Kane energy of 1 eV.", "Some polarisation reaches 1 per μm at 3.80 eV, but from 4.10 to 4.67 eV none does, and only at 4.83 eV do they all. By axis, it is first reached at 3.88 eV across c and 4.83 eV along c. In between, the strongest absorption falls back to 0.00 per μm, at 4.42 eV.", "Up to 11 eV, the mean ε₂, smoothed by 0.1 eV, has peaks of 0.97 at 5.0 eV, 0.60 at 5.5 eV, 2.9 at 8.7 eV and 3.3 at 10.0 eV.", "In a magnet one shift for all transitions is crude, and those within an ion's own shell, which colour many such crystals, are missing. Its magnetic order, with its orbitals, has less symmetry than the given structure, and so adds to any difference between polarisations. Domains, or warmth, would average that part out. With Np, spin–orbit coupling could lower the edge by anything from almost nothing to about 1.2 eV, and no value from this spectrum is corrected for that. If p, d or f levels of Np form a band edge, spin–orbit coupling mixes them, which can brighten a weak or forbidden transition, though not one that parity forbids, and can shrink the spread between polarisations. r²SCAN+U+rVV10 misplaces the f levels of Np, so the transitions from or to them are unreliable.", "The order of its spins splits polarisations that the given structure makes alike, so the spread of the onsets is unsure, and the birefringence may owe something to that order.", "A weaker band lies below the main absorption, and the onset at 1 per μm may be either's.", "The remaining notes are on the crystal's structure and ground state.", "The magnetic order is undecided, since the lowest states are too close to rank with confidence.", "A distortion to a lower symmetry strains the crystal by up to 0.9% and shifts atoms by up to 0.05 Å, which is averaged out in the structure that is given."]}, "run_times": {"this_property": ["HSE06 single point with band energies, 2 runs (18 atoms, 18 k-points, bands at 7 k-points, spin-polarised): 8.4 to 11 min each on 32 vCPUs.", "PBEsol+U single point, 2 runs (18 atoms, 9 k-points, spin-polarised): 36 s to 6.0 min each on 4 vCPUs (Intel Xeon).", "PBEsol+U search for the lowest filling of the orbitals (18 atoms, 9 k-points, spin-polarised, light settings): 5.0 min on 4 vCPUs (Intel Xeon).", "r²SCAN+U+rVV10 single point with independent-particle optics, 2 runs (18 atoms, 96 k-points, spin-polarised): 16 min (1 k-point for the optics, 68 empty bands) and 35 min (128 empty bands, k·p interpolation between the k-points) on 16 vCPUs.", "Together these used 25 vCPU-hours."]}}